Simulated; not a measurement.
{"series": "Short-range repulsion between He and another atom", "what_changes": "the other atom's element", "about": "These values are gathered from the members' own records, and the series may have further members that aren't given here. A pair of members is compared in the methods that have both. The methods disagree on it if two put it in opposite orders, each by more than any stated margin, and it's otherwise too close to tell if one is within that margin. Signs are counted likewise. A percentage is null where the mean size is within the margin. Agreement between methods doesn't show that they're right.", "quantities": [{"quantity": "the closest approach at 10 eV, in Å", "methods_and_checks": [{"for": ["H", "He", "Li", "Be", "B", "N", "O", "F", "Ne", "Na", "Mg", "Al", "Si", "S", "Cl", "Ar", "Ca", "Sc", "Ti", "V", "Cr", "Mn", "Fe", "Co", "Ni", "Cu", "Zn", "Ga", "Ge", "As", "Se", "Br", "Kr", "Rb", "Sr", "Y", "Zr", "Nb", "Mo", "Ru", "Rh", "Pd", "Ag", "Cd", "In", "Sn", "Sb", "Te", "I", "Xe", "Cs", "Ba", "La", "Lu", "Hf", "Ta", "W", "Re", "Os", "Ir", "Pt", "Au", "Hg", "Tl", "Pb", "Bi"], "about": "All-electron calculations in PySCF, spin-unrestricted, with scalar relativity (spin-free X2C), Gaussian nuclei, density fitting and no spin–orbit coupling. The basis is Dyall's uncontracted all-electron triple-zeta one, to which we added even-tempered diffuse functions, and d and f functions in its gaps. It has no counterpoise correction. Of the functionals, r²SCAN is the main one, and only ωB97M-V has a term for dispersion. At each distance r²SCAN searched the spins and the numbers of filled σ, π, δ and φ orbitals, in the like double-zeta basis, with real orbitals and the symmetry C2v. It moved one electron at a time, tried the neighbouring distances' configurations and orbitals, and tried opposite spins on the two atoms. The other methods ranked up to twelve of its configurations within 2 eV of its lowest, in that basis. Its own lowest few and each of theirs were then run in the triple-zeta basis, where each method gives its lowest. They all start from r²SCAN's orbitals, so they can miss a state that it puts higher or lacks, as where Hartree–Fock would part the two spins further, or slide into another of the same symmetry. No solution's stability was tested, so one may be a saddle point, and too high. For each free atom, up to eight within 2 eV were run in every method. A d-block atom was also run from every high-spin filling of its s and d orbitals, and of their hybrids. Under about 100 eV, Hartree–Fock then made a like search of its own for the pair, and gives the lower of its two results. MP2 and CCSD(T) weren't run on that search's states. The turning point of a head-on collision with that energy in the centre-of-mass frame, by interpolating each method's energies. MP2 and CCSD(T) freeze the inner shells of heavy pairs. Hartree–Fock has no correlation, so it's also tallied apart. Pairs of noble gases missed our check against 26 curves of 14 pairs, which were fitted to the scattering of fast beams between 1954 and 1974, and mostly come from one review (Leonas, Sov. Phys. Usp. 15, 266 (1973)). At the middles of those curves, from 0.4 to 78 eV, r²SCAN's closest approach is off by a mean 5.4% (the mark was 5%, the signed mean is +3.7% and the worst 13%), CCSD(T)'s by 5.4% and the ZBL formula's by 9.7%. In its changes between pairs, of a mean 0.61 Å, r²SCAN is off by 21% (the mark was a third), with the right sign in 219 of the 222 over 0.1 Å. Other pairs are unchecked."}, {"for": ["Tc"], "about": "All-electron calculations in PySCF, spin-unrestricted, with scalar relativity (spin-free X2C), Gaussian nuclei, density fitting and no spin–orbit coupling. The basis is Dyall's uncontracted all-electron triple-zeta one, to which we added even-tempered diffuse functions, and d and f functions in its gaps. It has no counterpoise correction. Of the functionals, r²SCAN is the main one, and only ωB97M-V has a term for dispersion. At each distance r²SCAN searched the spins and the numbers of filled σ, π, δ and φ orbitals, in the like double-zeta basis, with real orbitals and the symmetry C2v. It moved one electron at a time, tried the neighbouring distances' configurations and orbitals, and tried opposite spins on the two atoms. The other methods ranked up to twelve of its configurations within 2 eV of its lowest, in that basis. Its own lowest few and each of theirs were then run in the triple-zeta basis, where each method gives its lowest. They all start from r²SCAN's orbitals, so they can miss a state that it puts higher or lacks, as where Hartree–Fock would part the two spins further, or slide into another of the same symmetry. No solution's stability was tested, so one may be a saddle point, and too high. For each free atom, up to eight within 2 eV were run in every method. A d-block atom was also run from every high-spin filling of its s and d orbitals, and of their hybrids. Under about 100 eV, Hartree–Fock then made a like search of its own for the pair, and gives the lower of its two results. MP2 and CCSD(T) weren't run on that search's states. Since r²SCAN doesn't keep Tc's d⁵s², every method, with MP2 and CCSD(T), was also run under about 15 eV from the free atoms' Hartree–Fock orbitals, with Tc in that state and any spins opposed, and gives its lowest result. The turning point of a head-on collision with that energy in the centre-of-mass frame, by interpolating each method's energies. MP2 and CCSD(T) freeze the inner shells of heavy pairs. Hartree–Fock has no correlation, so it's also tallied apart. Pairs of noble gases missed our check against 26 curves of 14 pairs, which were fitted to the scattering of fast beams between 1954 and 1974, and mostly come from one review (Leonas, Sov. Phys. Usp. 15, 266 (1973)). At the middles of those curves, from 0.4 to 78 eV, r²SCAN's closest approach is off by a mean 5.4% (the mark was 5%, the signed mean is +3.7% and the worst 13%), CCSD(T)'s by 5.4% and the ZBL formula's by 9.7%. In its changes between pairs, of a mean 0.61 Å, r²SCAN is off by 21% (the mark was a third), with the right sign in 219 of the 222 over 0.1 Å. Other pairs are unchecked."}], "members": [{"member": "H", "r²SCAN": 0.475, "LDA": 0.471, "PBE0": 0.475, "ωB97M-V": 0.476, "Hartree–Fock": 0.481, "MP2": 0.478, "CCSD(T)": 0.478}, {"member": "He", "r²SCAN": 0.765, "LDA": 0.751, "PBE0": 0.762, "ωB97M-V": 0.764, "Hartree–Fock": 0.776, "MP2": 0.768, "CCSD(T)": 0.768}, {"member": "Li", "r²SCAN": 0.771, "LDA": 0.763, "PBE0": 0.769, "ωB97M-V": 0.769, "Hartree–Fock": 0.774, "MP2": 0.77, "CCSD(T)": 0.77}, {"member": "Be", "r²SCAN": 0.789, "LDA": 0.783, "PBE0": 0.79, "ωB97M-V": 0.791, "Hartree–Fock": 0.784, "MP2": 0.791, "CCSD(T)": 0.788}, {"member": "B", "r²SCAN": 0.757, "LDA": 0.752, "PBE0": 0.761, "ωB97M-V": 0.768, "Hartree–Fock": 0.753, "MP2": 0.761, "CCSD(T)": 0.769}, {"member": "N", "r²SCAN": 0.741, "LDA": 0.72, "PBE0": 0.736, "ωB97M-V": 0.738, "Hartree–Fock": 0.778, "MP2": 0.745, "CCSD(T)": 0.747}, {"member": "O", "r²SCAN": 0.682, "LDA": 0.66, "PBE0": 0.679, "ωB97M-V": 0.68, "Hartree–Fock": 0.713, "MP2": 0.679, "CCSD(T)": 0.683}, {"member": "F", "r²SCAN": 0.832, "LDA": 0.795, "PBE0": 0.831, "ωB97M-V": 0.836, "Hartree–Fock": 0.878, "MP2": 0.841, "CCSD(T)": 0.845}, {"member": "Ne", "r²SCAN": 1.008, "LDA": 0.991, "PBE0": 1.006, "ωB97M-V": 1.007, "Hartree–Fock": 1.019, "MP2": 1.01, "CCSD(T)": 1.01}, {"member": "Na", "r²SCAN": 1.008, "LDA": 0.997, "PBE0": 1.006, "ωB97M-V": 1.008, "Hartree–Fock": 1.013, "MP2": 1.008, "CCSD(T)": 1.008}, {"member": "Mg", "r²SCAN": 1.022, "LDA": 1.014, "PBE0": 1.022, "ωB97M-V": 1.024, "Hartree–Fock": 1.027, "MP2": 1.021, "CCSD(T)": 1.02}, {"member": "Al", "r²SCAN": 1.004, "LDA": 0.995, "PBE0": 1.004, "ωB97M-V": 1.006, "Hartree–Fock": 1.009, "MP2": 1.004, "CCSD(T)": 1.003}, {"member": "Si", "r²SCAN": 0.972, "LDA": 0.963, "PBE0": 0.973, "ωB97M-V": 0.975, "Hartree–Fock": 0.978, "MP2": 0.975, "CCSD(T)": 0.975}, {"member": "S", "r²SCAN": 0.932, "LDA": 0.912, "PBE0": 0.929, "ωB97M-V": 0.926, "Hartree–Fock": 0.952, "MP2": 0.928, "CCSD(T)": 0.93}, {"member": "Cl", "r²SCAN": 1.051, "LDA": 1.026, "PBE0": 1.048, "ωB97M-V": 1.053, "Hartree–Fock": 1.077, "MP2": 1.056, "CCSD(T)": 1.058}, {"member": "Ar", "r²SCAN": 1.223, "LDA": 1.199, "PBE0": 1.218, "ωB97M-V": 1.223, "Hartree–Fock": 1.244, "MP2": 1.226, "CCSD(T)": 1.226}, {"member": "Ca", "r²SCAN": 1.164, "LDA": 1.145, "PBE0": 1.164, "ωB97M-V": 1.168, "Hartree–Fock": 1.191, "MP2": 1.175, "CCSD(T)": 1.175}, {"member": "Sc", "r²SCAN": 1.115, "LDA": 1.089, "PBE0": 1.111, "ωB97M-V": 1.116, "Hartree–Fock": 1.143, "MP2": 1.121, "CCSD(T)": 1.122}, {"member": "Ti", "r²SCAN": 1.077, "LDA": 1.046, "PBE0": 1.07, "ωB97M-V": 1.076, "Hartree–Fock": 1.111, "MP2": 1.079, "CCSD(T)": 1.081}, {"member": "V", "r²SCAN": 1.053, "LDA": 1.032, "PBE0": 1.051, "ωB97M-V": 1.049, "Hartree–Fock": 1.082, "MP2": 1.054, "CCSD(T)": 1.054}, {"member": "Cr", "r²SCAN": 1.057, "LDA": 1.031, "PBE0": 1.053, "ωB97M-V": 1.045, "Hartree–Fock": 1.078, "MP2": 1.058, "CCSD(T)": 1.049}, {"member": "Mn", "r²SCAN": 1.05, "LDA": 1.013, "PBE0": 1.052, "ωB97M-V": 1.054, "Hartree–Fock": 1.107, "MP2": 1.065, "CCSD(T)": 1.071}, {"member": "Fe", "r²SCAN": 0.993, "LDA": 0.957, "PBE0": 0.994, "ωB97M-V": 0.996, "Hartree–Fock": 1.073, "MP2": 0.996, "CCSD(T)": 1.005}, {"member": "Co", "r²SCAN": 0.962, "LDA": 0.933, "PBE0": 0.967, "ωB97M-V": 0.97, "Hartree–Fock": 1.048, "MP2": 0.97, "CCSD(T)": 0.975}, {"member": "Ni", "r²SCAN": 0.944, "LDA": 0.915, "PBE0": 0.946, "ωB97M-V": 0.948, "Hartree–Fock": 1.027, "MP2": 0.934, "CCSD(T)": 0.946}, {"member": "Cu", "r²SCAN": 0.968, "LDA": 0.956, "PBE0": 0.973, "ωB97M-V": 0.975, "Hartree–Fock": 0.995, "MP2": 0.969, "CCSD(T)": 0.974}, {"member": "Zn", "r²SCAN": 1.052, "LDA": 1.039, "PBE0": 1.056, "ωB97M-V": 1.057, "Hartree–Fock": 1.068, "MP2": 1.054, "CCSD(T)": 1.056}, {"member": "Ga", "r²SCAN": 1.059, "LDA": 1.047, "PBE0": 1.063, "ωB97M-V": 1.065, "Hartree–Fock": 1.073, "MP2": 1.062, "CCSD(T)": 1.063}, {"member": "Ge", "r²SCAN": 1.048, "LDA": 1.036, "PBE0": 1.051, "ωB97M-V": 1.054, "Hartree–Fock": 1.06, "MP2": 1.052, "CCSD(T)": 1.053}, {"member": "As", "r²SCAN": 1.069, "LDA": 1.048, "PBE0": 1.069, "ωB97M-V": 1.068, "Hartree–Fock": 1.094, "MP2": 1.075, "CCSD(T)": 1.072}, {"member": "Se", "r²SCAN": 1.037, "LDA": 1.015, "PBE0": 1.035, "ωB97M-V": 1.035, "Hartree–Fock": 1.06, "MP2": 1.034, "CCSD(T)": 1.036}, {"member": "Br", "r²SCAN": 1.15, "LDA": 1.127, "PBE0": 1.148, "ωB97M-V": 1.153, "Hartree–Fock": 1.172, "MP2": 1.153, "CCSD(T)": 1.155}, {"member": "Kr", "r²SCAN": 1.307, "LDA": 1.283, "PBE0": 1.302, "ωB97M-V": 1.306, "Hartree–Fock": 1.327, "MP2": 1.308, "CCSD(T)": 1.309}, {"member": "Rb", "r²SCAN": 1.29, "LDA": 1.269, "PBE0": 1.286, "ωB97M-V": 1.29, "Hartree–Fock": 1.308, "MP2": 1.292, "CCSD(T)": 1.293}, {"member": "Sr", "r²SCAN": 1.266, "LDA": 1.248, "PBE0": 1.264, "ωB97M-V": 1.269, "Hartree–Fock": 1.287, "MP2": 1.271, "CCSD(T)": 1.272}, {"member": "Y", "r²SCAN": 1.221, "LDA": 1.198, "PBE0": 1.216, "ωB97M-V": 1.22, "Hartree–Fock": 1.24, "MP2": 1.222, "CCSD(T)": 1.223}, {"member": "Zr", "r²SCAN": 1.18, "LDA": 1.15, "PBE0": 1.171, "ωB97M-V": 1.175, "Hartree–Fock": 1.201, "MP2": 1.175, "CCSD(T)": 1.178}, {"member": "Nb", "r²SCAN": 1.154, "LDA": 1.135, "PBE0": 1.152, "ωB97M-V": 1.156, "Hartree–Fock": 1.176, "MP2": 1.153, "CCSD(T)": 1.155}, {"member": "Mo", "r²SCAN": 1.17, "LDA": 1.138, "PBE0": 1.163, "ωB97M-V": 1.159, "Hartree–Fock": 1.199, "MP2": 1.167, "CCSD(T)": 1.162}, {"member": "Tc", "r²SCAN": 1.115, "LDA": 1.084, "PBE0": 1.108, "ωB97M-V": 1.114, "Hartree–Fock": 1.171, "MP2": 1.119, "CCSD(T)": 1.125}, {"member": "Ru", "r²SCAN": 1.089, "LDA": 1.059, "PBE0": 1.086, "ωB97M-V": 1.084, "Hartree–Fock": 1.131, "MP2": 1.083, "CCSD(T)": 1.087}, {"member": "Rh", "r²SCAN": 1.071, "LDA": 1.041, "PBE0": 1.068, "ωB97M-V": 1.067, "Hartree–Fock": 1.112, "MP2": 1.06, "CCSD(T)": 1.069}, {"member": "Pd", "r²SCAN": 1.064, "LDA": 1.046, "PBE0": 1.068, "ωB97M-V": 1.075, "Hartree–Fock": 1.092, "MP2": 1.064, "CCSD(T)": 1.067}, {"member": "Ag", "r²SCAN": 1.125, "LDA": 1.106, "PBE0": 1.128, "ωB97M-V": 1.13, "Hartree–Fock": 1.147, "MP2": 1.122, "CCSD(T)": 1.126}, {"member": "Cd", "r²SCAN": 1.198, "LDA": 1.181, "PBE0": 1.199, "ωB97M-V": 1.2, "Hartree–Fock": 1.212, "MP2": 1.199, "CCSD(T)": 1.2}, {"member": "In", "r²SCAN": 1.2, "LDA": 1.184, "PBE0": 1.201, "ωB97M-V": 1.202, "Hartree–Fock": 1.212, "MP2": 1.201, "CCSD(T)": 1.201}, {"member": "Sn", "r²SCAN": 1.188, "LDA": 1.173, "PBE0": 1.189, "ωB97M-V": 1.192, "Hartree–Fock": 1.2, "MP2": 1.19, "CCSD(T)": 1.19}, {"member": "Sb", "r²SCAN": 1.21, "LDA": 1.185, "PBE0": 1.207, "ωB97M-V": 1.206, "Hartree–Fock": 1.233, "MP2": 1.213, "CCSD(T)": 1.211}, {"member": "Te", "r²SCAN": 1.182, "LDA": 1.157, "PBE0": 1.178, "ωB97M-V": 1.178, "Hartree–Fock": 1.203, "MP2": 1.176, "CCSD(T)": 1.177}, {"member": "I", "r²SCAN": 1.267, "LDA": 1.245, "PBE0": 1.264, "ωB97M-V": 1.269, "Hartree–Fock": 1.285, "MP2": 1.267, "CCSD(T)": 1.268}, {"member": "Xe", "r²SCAN": 1.405, "LDA": 1.381, "PBE0": 1.399, "ωB97M-V": 1.404, "Hartree–Fock": 1.424, "MP2": 1.405, "CCSD(T)": 1.405}, {"member": "Cs", "r²SCAN": 1.384, "LDA": 1.362, "PBE0": 1.38, "ωB97M-V": 1.384, "Hartree–Fock": 1.405, "MP2": 1.387, "CCSD(T)": 1.386}, {"member": "Ba", "r²SCAN": 1.356, "LDA": 1.336, "PBE0": 1.354, "ωB97M-V": 1.36, "Hartree–Fock": 1.382, "MP2": 1.363, "CCSD(T)": 1.362}, {"member": "La", "r²SCAN": 1.292, "LDA": 1.269, "PBE0": 1.292, "ωB97M-V": 1.302, "Hartree–Fock": 1.328, "MP2": 1.311, "CCSD(T)": 1.313}, {"member": "Lu", "r²SCAN": 1.202, "LDA": 1.183, "PBE0": 1.204, "ωB97M-V": 1.208, "Hartree–Fock": 1.229, "MP2": 1.205, "CCSD(T)": 1.209}, {"member": "Hf", "r²SCAN": 1.177, "LDA": 1.155, "PBE0": 1.176, "ωB97M-V": 1.181, "Hartree–Fock": 1.204, "MP2": 1.173, "CCSD(T)": 1.179}, {"member": "Ta", "r²SCAN": 1.161, "LDA": 1.143, "PBE0": 1.162, "ωB97M-V": 1.168, "Hartree–Fock": 1.186, "MP2": 1.161, "CCSD(T)": 1.166}, {"member": "W", "r²SCAN": 1.169, "LDA": 1.141, "PBE0": 1.165, "ωB97M-V": 1.158, "Hartree–Fock": 1.197, "MP2": 1.161, "CCSD(T)": 1.158}, {"member": "Re", "r²SCAN": 1.16, "LDA": 1.133, "PBE0": 1.159, "ωB97M-V": 1.165, "Hartree–Fock": 1.211, "MP2": 1.166, "CCSD(T)": 1.167}, {"member": "Os", "r²SCAN": 1.11, "LDA": 1.083, "PBE0": 1.108, "ωB97M-V": 1.112, "Hartree–Fock": 1.151, "MP2": 1.107, "CCSD(T)": 1.113}, {"member": "Ir", "r²SCAN": 1.089, "LDA": 1.065, "PBE0": 1.089, "ωB97M-V": 1.092, "Hartree–Fock": 1.128, "MP2": 1.083, "CCSD(T)": 1.091}, {"member": "Pt", "r²SCAN": 1.078, "LDA": 1.058, "PBE0": 1.08, "ωB97M-V": 1.083, "Hartree–Fock": 1.111, "MP2": 1.069, "CCSD(T)": 1.076}, {"member": "Au", "r²SCAN": 1.139, "LDA": 1.124, "PBE0": 1.144, "ωB97M-V": 1.148, "Hartree–Fock": 1.161, "MP2": 1.138, "CCSD(T)": 1.141}, {"member": "Hg", "r²SCAN": 1.246, "LDA": 1.225, "PBE0": 1.246, "ωB97M-V": 1.246, "Hartree–Fock": 1.26, "MP2": 1.247, "CCSD(T)": 1.248}, {"member": "Tl", "r²SCAN": 1.253, "LDA": 1.234, "PBE0": 1.253, "ωB97M-V": 1.255, "Hartree–Fock": 1.267, "MP2": 1.255, "CCSD(T)": 1.256}, {"member": "Pb", "r²SCAN": 1.247, "LDA": 1.229, "PBE0": 1.247, "ωB97M-V": 1.249, "Hartree–Fock": 1.26, "MP2": 1.248, "CCSD(T)": 1.248}, {"member": "Bi", "r²SCAN": 1.274, "LDA": 1.245, "PBE0": 1.269, "ωB97M-V": 1.267, "Hartree–Fock": 1.299, "MP2": 1.275, "CCSD(T)": 1.273}], "agreement": {"margin": 0.005, "all methods but Hartree–Fock": {"on_each_member's_sign": {"agree": 67, "disagree": 0}, "on_each_pair's_order": {"agree": 2109, "disagree": 19, "too_close_to_tell": 83}}, "all methods": {"on_each_member's_sign": {"agree": 67, "disagree": 0}, "on_each_pair's_order": {"agree": 2065, "disagree": 57, "too_close_to_tell": 89}}, "LDA against r²SCAN": {"on_each_member's_sign": {"agree": 67, "disagree": 0}, "on_each_pair's_order": {"agree": 2137, "disagree": 3, "too_close_to_tell": 71}, "mean_difference": -0.0209, "mean_absolute_difference_as_percent_of_the_mean_size": 1.9, "mean_absolute_difference_in_changes_between_members_as_percent_of_their_mean_size": 4.6}, "PBE0 against r²SCAN": {"on_each_member's_sign": {"agree": 67, "disagree": 0}, "on_each_pair's_order": {"agree": 2153, "disagree": 0, "too_close_to_tell": 58}, "mean_difference": -0.00119, "mean_absolute_difference_as_percent_of_the_mean_size": 0.3, "mean_absolute_difference_in_changes_between_members_as_percent_of_their_mean_size": 1.9}, "ωB97M-V against r²SCAN": {"on_each_member's_sign": {"agree": 67, "disagree": 0}, "on_each_pair's_order": {"agree": 2143, "disagree": 9, "too_close_to_tell": 59}, "mean_difference": 0.00116, "mean_absolute_difference_as_percent_of_the_mean_size": 0.4, "mean_absolute_difference_in_changes_between_members_as_percent_of_their_mean_size": 2.8}, "MP2 against r²SCAN": {"on_each_member's_sign": {"agree": 67, "disagree": 0}, "on_each_pair's_order": {"agree": 2141, "disagree": 3, "too_close_to_tell": 67}, "mean_difference": 0.00118, "mean_absolute_difference_as_percent_of_the_mean_size": 0.3, "mean_absolute_difference_in_changes_between_members_as_percent_of_their_mean_size": 2.9}, "CCSD(T) against r²SCAN": {"on_each_member's_sign": {"agree": 67, "disagree": 0}, "on_each_pair's_order": {"agree": 2135, "disagree": 6, "too_close_to_tell": 70}, "mean_difference": 0.00299, "mean_absolute_difference_as_percent_of_the_mean_size": 0.4, "mean_absolute_difference_in_changes_between_members_as_percent_of_their_mean_size": 3.1}, "Hartree–Fock against r²SCAN": {"on_each_member's_sign": {"agree": 67, "disagree": 0}, "on_each_pair's_order": {"agree": 2105, "disagree": 31, "too_close_to_tell": 75}, "mean_difference": 0.0255, "mean_absolute_difference_as_percent_of_the_mean_size": 2.4, "mean_absolute_difference_in_changes_between_members_as_percent_of_their_mean_size": 9.7}}}, {"quantity": "the closest approach at 100 eV, in Å", "methods_and_checks": [{"for": ["H", "He", "Li", "Be", "B", "N", "O", "F", "Ne", "Na", "Mg", "Al", "Si", "S", "Cl", "Ar", "Ca", "Sc", "Ti", "V", "Cr", "Mn", "Fe", "Co", "Ni", "Cu", "Zn", "Ga", "Ge", "As", "Se", "Br", "Kr", "Rb", "Sr", "Y", "Zr", "Nb", "Mo", "Ru", "Rh", "Pd", "Ag", "Cd", "In", "Sn", "Sb", "Te", "I", "Xe", "Cs", "Ba", "La", "Lu", "Hf", "Ta", "W", "Re", "Os", "Ir", "Pt", "Au", "Hg", "Tl", "Pb", "Bi"], "about": "All-electron calculations in PySCF, spin-unrestricted, with scalar relativity (spin-free X2C), Gaussian nuclei, density fitting and no spin–orbit coupling. The basis is Dyall's uncontracted all-electron triple-zeta one, to which we added even-tempered diffuse functions, and d and f functions in its gaps. It has no counterpoise correction. Of the functionals, r²SCAN is the main one, and only ωB97M-V has a term for dispersion. At each distance r²SCAN searched the spins and the numbers of filled σ, π, δ and φ orbitals, in the like double-zeta basis, with real orbitals and the symmetry C2v. It moved one electron at a time, tried the neighbouring distances' configurations and orbitals, and tried opposite spins on the two atoms. The other methods ranked up to twelve of its configurations within 2 eV of its lowest, in that basis. Its own lowest few and each of theirs were then run in the triple-zeta basis, where each method gives its lowest. They all start from r²SCAN's orbitals, so they can miss a state that it puts higher or lacks, as where Hartree–Fock would part the two spins further, or slide into another of the same symmetry. No solution's stability was tested, so one may be a saddle point, and too high. For each free atom, up to eight within 2 eV were run in every method. A d-block atom was also run from every high-spin filling of its s and d orbitals, and of their hybrids. Under about 100 eV, Hartree–Fock then made a like search of its own for the pair, and gives the lower of its two results. MP2 and CCSD(T) weren't run on that search's states. The turning point of a head-on collision with that energy in the centre-of-mass frame, by interpolating each method's energies. MP2 and CCSD(T) freeze the inner shells of heavy pairs. Hartree–Fock has no correlation, so it's also tallied apart. Pairs of noble gases missed our check against 26 curves of 14 pairs, which were fitted to the scattering of fast beams between 1954 and 1974, and mostly come from one review (Leonas, Sov. Phys. Usp. 15, 266 (1973)). At the middles of those curves, from 0.4 to 78 eV, r²SCAN's closest approach is off by a mean 5.4% (the mark was 5%, the signed mean is +3.7% and the worst 13%), CCSD(T)'s by 5.4% and the ZBL formula's by 9.7%. In its changes between pairs, of a mean 0.61 Å, r²SCAN is off by 21% (the mark was a third), with the right sign in 219 of the 222 over 0.1 Å. Other pairs are unchecked."}, {"for": ["Tc"], "about": "All-electron calculations in PySCF, spin-unrestricted, with scalar relativity (spin-free X2C), Gaussian nuclei, density fitting and no spin–orbit coupling. The basis is Dyall's uncontracted all-electron triple-zeta one, to which we added even-tempered diffuse functions, and d and f functions in its gaps. It has no counterpoise correction. Of the functionals, r²SCAN is the main one, and only ωB97M-V has a term for dispersion. At each distance r²SCAN searched the spins and the numbers of filled σ, π, δ and φ orbitals, in the like double-zeta basis, with real orbitals and the symmetry C2v. It moved one electron at a time, tried the neighbouring distances' configurations and orbitals, and tried opposite spins on the two atoms. The other methods ranked up to twelve of its configurations within 2 eV of its lowest, in that basis. Its own lowest few and each of theirs were then run in the triple-zeta basis, where each method gives its lowest. They all start from r²SCAN's orbitals, so they can miss a state that it puts higher or lacks, as where Hartree–Fock would part the two spins further, or slide into another of the same symmetry. No solution's stability was tested, so one may be a saddle point, and too high. For each free atom, up to eight within 2 eV were run in every method. A d-block atom was also run from every high-spin filling of its s and d orbitals, and of their hybrids. Under about 100 eV, Hartree–Fock then made a like search of its own for the pair, and gives the lower of its two results. MP2 and CCSD(T) weren't run on that search's states. Since r²SCAN doesn't keep Tc's d⁵s², every method, with MP2 and CCSD(T), was also run under about 15 eV from the free atoms' Hartree–Fock orbitals, with Tc in that state and any spins opposed, and gives its lowest result. The turning point of a head-on collision with that energy in the centre-of-mass frame, by interpolating each method's energies. MP2 and CCSD(T) freeze the inner shells of heavy pairs. Hartree–Fock has no correlation, so it's also tallied apart. Pairs of noble gases missed our check against 26 curves of 14 pairs, which were fitted to the scattering of fast beams between 1954 and 1974, and mostly come from one review (Leonas, Sov. Phys. Usp. 15, 266 (1973)). At the middles of those curves, from 0.4 to 78 eV, r²SCAN's closest approach is off by a mean 5.4% (the mark was 5%, the signed mean is +3.7% and the worst 13%), CCSD(T)'s by 5.4% and the ZBL formula's by 9.7%. In its changes between pairs, of a mean 0.61 Å, r²SCAN is off by 21% (the mark was a third), with the right sign in 219 of the 222 over 0.1 Å. Other pairs are unchecked."}], "members": [{"member": "H", "r²SCAN": 0.15, "LDA": 0.151, "PBE0": 0.15, "ωB97M-V": 0.15, "Hartree–Fock": 0.15, "MP2": 0.15, "CCSD(T)": 0.15}, {"member": "He", "r²SCAN": 0.232, "LDA": 0.232, "PBE0": 0.232, "ωB97M-V": 0.232, "Hartree–Fock": 0.231, "MP2": 0.232, "CCSD(T)": 0.232}, {"member": "Li", "r²SCAN": 0.303, "LDA": 0.301, "PBE0": 0.303, "ωB97M-V": 0.302, "Hartree–Fock": 0.305, "MP2": 0.304, "CCSD(T)": 0.304}, {"member": "Be", "r²SCAN": 0.346, "LDA": 0.344, "PBE0": 0.346, "ωB97M-V": 0.346, "Hartree–Fock": 0.348, "MP2": 0.347, "CCSD(T)": 0.346}, {"member": "B", "r²SCAN": 0.364, "LDA": 0.363, "PBE0": 0.364, "ωB97M-V": 0.364, "Hartree–Fock": 0.365, "MP2": 0.365, "CCSD(T)": 0.365}, {"member": "N", "r²SCAN": 0.375, "LDA": 0.373, "PBE0": 0.375, "ωB97M-V": 0.375, "Hartree–Fock": 0.377, "MP2": 0.375, "CCSD(T)": 0.375}, {"member": "O", "r²SCAN": 0.37, "LDA": 0.369, "PBE0": 0.37, "ωB97M-V": 0.37, "Hartree–Fock": 0.372, "MP2": 0.37, "CCSD(T)": 0.371}, {"member": "F", "r²SCAN": 0.381, "LDA": 0.38, "PBE0": 0.381, "ωB97M-V": 0.382, "Hartree–Fock": 0.382, "MP2": 0.381, "CCSD(T)": 0.381}, {"member": "Ne", "r²SCAN": 0.414, "LDA": 0.413, "PBE0": 0.414, "ωB97M-V": 0.414, "Hartree–Fock": 0.413, "MP2": 0.414, "CCSD(T)": 0.414}, {"member": "Na", "r²SCAN": 0.454, "LDA": 0.451, "PBE0": 0.453, "ωB97M-V": 0.453, "Hartree–Fock": 0.455, "MP2": 0.454, "CCSD(T)": 0.454}, {"member": "Mg", "r²SCAN": 0.496, "LDA": 0.493, "PBE0": 0.496, "ωB97M-V": 0.496, "Hartree–Fock": 0.5, "MP2": 0.497, "CCSD(T)": 0.497}, {"member": "Al", "r²SCAN": 0.515, "LDA": 0.512, "PBE0": 0.515, "ωB97M-V": 0.515, "Hartree–Fock": 0.518, "MP2": 0.516, "CCSD(T)": 0.516}, {"member": "Si", "r²SCAN": 0.522, "LDA": 0.52, "PBE0": 0.522, "ωB97M-V": 0.522, "Hartree–Fock": 0.524, "MP2": 0.523, "CCSD(T)": 0.523}, {"member": "S", "r²SCAN": 0.523, "LDA": 0.521, "PBE0": 0.523, "ωB97M-V": 0.523, "Hartree–Fock": 0.526, "MP2": 0.523, "CCSD(T)": 0.523}, {"member": "Cl", "r²SCAN": 0.531, "LDA": 0.529, "PBE0": 0.531, "ωB97M-V": 0.531, "Hartree–Fock": 0.533, "MP2": 0.531, "CCSD(T)": 0.531}, {"member": "Ar", "r²SCAN": 0.548, "LDA": 0.545, "PBE0": 0.547, "ωB97M-V": 0.547, "Hartree–Fock": 0.55, "MP2": 0.548, "CCSD(T)": 0.548}, {"member": "Ca", "r²SCAN": 0.557, "LDA": 0.555, "PBE0": 0.557, "ωB97M-V": 0.557, "Hartree–Fock": 0.56, "MP2": 0.558, "CCSD(T)": 0.558}, {"member": "Sc", "r²SCAN": 0.551, "LDA": 0.549, "PBE0": 0.551, "ωB97M-V": 0.552, "Hartree–Fock": 0.555, "MP2": 0.553, "CCSD(T)": 0.553}, {"member": "Ti", "r²SCAN": 0.548, "LDA": 0.545, "PBE0": 0.547, "ωB97M-V": 0.547, "Hartree–Fock": 0.551, "MP2": 0.547, "CCSD(T)": 0.548}, {"member": "V", "r²SCAN": 0.546, "LDA": 0.542, "PBE0": 0.545, "ωB97M-V": 0.545, "Hartree–Fock": 0.548, "MP2": 0.544, "CCSD(T)": 0.545}, {"member": "Cr", "r²SCAN": 0.545, "LDA": 0.54, "PBE0": 0.543, "ωB97M-V": 0.543, "Hartree–Fock": 0.548, "MP2": 0.543, "CCSD(T)": 0.543}, {"member": "Mn", "r²SCAN": 0.54, "LDA": 0.536, "PBE0": 0.54, "ωB97M-V": 0.54, "Hartree–Fock": 0.547, "MP2": 0.54, "CCSD(T)": 0.541}, {"member": "Fe", "r²SCAN": 0.533, "LDA": 0.529, "PBE0": 0.532, "ωB97M-V": 0.533, "Hartree–Fock": 0.538, "MP2": 0.532, "CCSD(T)": 0.533}, {"member": "Co", "r²SCAN": 0.529, "LDA": 0.526, "PBE0": 0.529, "ωB97M-V": 0.53, "Hartree–Fock": 0.535, "MP2": 0.529, "CCSD(T)": 0.53}, {"member": "Ni", "r²SCAN": 0.527, "LDA": 0.524, "PBE0": 0.527, "ωB97M-V": 0.527, "Hartree–Fock": 0.532, "MP2": 0.526, "CCSD(T)": 0.527}, {"member": "Cu", "r²SCAN": 0.535, "LDA": 0.534, "PBE0": 0.535, "ωB97M-V": 0.536, "Hartree–Fock": 0.535, "MP2": 0.537, "CCSD(T)": 0.536}, {"member": "Zn", "r²SCAN": 0.555, "LDA": 0.553, "PBE0": 0.555, "ωB97M-V": 0.555, "Hartree–Fock": 0.555, "MP2": 0.556, "CCSD(T)": 0.555}, {"member": "Ga", "r²SCAN": 0.568, "LDA": 0.566, "PBE0": 0.569, "ωB97M-V": 0.569, "Hartree–Fock": 0.57, "MP2": 0.569, "CCSD(T)": 0.569}, {"member": "Ge", "r²SCAN": 0.579, "LDA": 0.577, "PBE0": 0.579, "ωB97M-V": 0.58, "Hartree–Fock": 0.582, "MP2": 0.579, "CCSD(T)": 0.58}, {"member": "As", "r²SCAN": 0.589, "LDA": 0.586, "PBE0": 0.59, "ωB97M-V": 0.59, "Hartree–Fock": 0.594, "MP2": 0.59, "CCSD(T)": 0.59}, {"member": "Se", "r²SCAN": 0.592, "LDA": 0.589, "PBE0": 0.592, "ωB97M-V": 0.593, "Hartree–Fock": 0.596, "MP2": 0.592, "CCSD(T)": 0.593}, {"member": "Br", "r²SCAN": 0.608, "LDA": 0.605, "PBE0": 0.608, "ωB97M-V": 0.608, "Hartree–Fock": 0.61, "MP2": 0.607, "CCSD(T)": 0.608}, {"member": "Kr", "r²SCAN": 0.632, "LDA": 0.629, "PBE0": 0.631, "ωB97M-V": 0.631, "Hartree–Fock": 0.634, "MP2": 0.631, "CCSD(T)": 0.631}, {"member": "Rb", "r²SCAN": 0.642, "LDA": 0.639, "PBE0": 0.641, "ωB97M-V": 0.642, "Hartree–Fock": 0.644, "MP2": 0.642, "CCSD(T)": 0.642}, {"member": "Sr", "r²SCAN": 0.647, "LDA": 0.645, "PBE0": 0.647, "ωB97M-V": 0.647, "Hartree–Fock": 0.649, "MP2": 0.647, "CCSD(T)": 0.647}, {"member": "Y", "r²SCAN": 0.645, "LDA": 0.643, "PBE0": 0.645, "ωB97M-V": 0.645, "Hartree–Fock": 0.648, "MP2": 0.646, "CCSD(T)": 0.646}, {"member": "Zr", "r²SCAN": 0.642, "LDA": 0.639, "PBE0": 0.641, "ωB97M-V": 0.641, "Hartree–Fock": 0.644, "MP2": 0.642, "CCSD(T)": 0.642}, {"member": "Nb", "r²SCAN": 0.641, "LDA": 0.637, "PBE0": 0.64, "ωB97M-V": 0.639, "Hartree–Fock": 0.643, "MP2": 0.639, "CCSD(T)": 0.639}, {"member": "Mo", "r²SCAN": 0.639, "LDA": 0.635, "PBE0": 0.638, "ωB97M-V": 0.637, "Hartree–Fock": 0.643, "MP2": 0.637, "CCSD(T)": 0.637}, {"member": "Tc", "r²SCAN": 0.631, "LDA": 0.628, "PBE0": 0.63, "ωB97M-V": 0.63, "Hartree–Fock": 0.636, "MP2": 0.631, "CCSD(T)": 0.631}, {"member": "Ru", "r²SCAN": 0.626, "LDA": 0.623, "PBE0": 0.626, "ωB97M-V": 0.626, "Hartree–Fock": 0.629, "MP2": 0.625, "CCSD(T)": 0.625}, {"member": "Rh", "r²SCAN": 0.622, "LDA": 0.619, "PBE0": 0.622, "ωB97M-V": 0.622, "Hartree–Fock": 0.626, "MP2": 0.621, "CCSD(T)": 0.622}, {"member": "Pd", "r²SCAN": 0.621, "LDA": 0.619, "PBE0": 0.621, "ωB97M-V": 0.622, "Hartree–Fock": 0.622, "MP2": 0.621, "CCSD(T)": 0.621}, {"member": "Ag", "r²SCAN": 0.632, "LDA": 0.63, "PBE0": 0.632, "ωB97M-V": 0.632, "Hartree–Fock": 0.633, "MP2": 0.632, "CCSD(T)": 0.632}, {"member": "Cd", "r²SCAN": 0.649, "LDA": 0.646, "PBE0": 0.649, "ωB97M-V": 0.649, "Hartree–Fock": 0.65, "MP2": 0.649, "CCSD(T)": 0.649}, {"member": "In", "r²SCAN": 0.66, "LDA": 0.657, "PBE0": 0.66, "ωB97M-V": 0.661, "Hartree–Fock": 0.662, "MP2": 0.66, "CCSD(T)": 0.66}, {"member": "Sn", "r²SCAN": 0.67, "LDA": 0.667, "PBE0": 0.67, "ωB97M-V": 0.671, "Hartree–Fock": 0.674, "MP2": 0.67, "CCSD(T)": 0.67}, {"member": "Sb", "r²SCAN": 0.681, "LDA": 0.677, "PBE0": 0.681, "ωB97M-V": 0.681, "Hartree–Fock": 0.686, "MP2": 0.681, "CCSD(T)": 0.681}, {"member": "Te", "r²SCAN": 0.685, "LDA": 0.68, "PBE0": 0.684, "ωB97M-V": 0.685, "Hartree–Fock": 0.689, "MP2": 0.684, "CCSD(T)": 0.685}, {"member": "I", "r²SCAN": 0.699, "LDA": 0.696, "PBE0": 0.699, "ωB97M-V": 0.7, "Hartree–Fock": 0.703, "MP2": 0.699, "CCSD(T)": 0.699}, {"member": "Xe", "r²SCAN": 0.717, "LDA": 0.714, "PBE0": 0.717, "ωB97M-V": 0.717, "Hartree–Fock": 0.722, "MP2": 0.717, "CCSD(T)": 0.718}, {"member": "Cs", "r²SCAN": 0.72, "LDA": 0.717, "PBE0": 0.72, "ωB97M-V": 0.72, "Hartree–Fock": 0.725, "MP2": 0.721, "CCSD(T)": 0.721}, {"member": "Ba", "r²SCAN": 0.717, "LDA": 0.714, "PBE0": 0.718, "ωB97M-V": 0.718, "Hartree–Fock": 0.724, "MP2": 0.72, "CCSD(T)": 0.72}, {"member": "La", "r²SCAN": 0.706, "LDA": 0.702, "PBE0": 0.707, "ωB97M-V": 0.707, "Hartree–Fock": 0.715, "MP2": 0.71, "CCSD(T)": 0.71}, {"member": "Lu", "r²SCAN": 0.66, "LDA": 0.658, "PBE0": 0.66, "ωB97M-V": 0.66, "Hartree–Fock": 0.662, "MP2": 0.658, "CCSD(T)": 0.659}, {"member": "Hf", "r²SCAN": 0.662, "LDA": 0.66, "PBE0": 0.662, "ωB97M-V": 0.662, "Hartree–Fock": 0.665, "MP2": 0.659, "CCSD(T)": 0.661}, {"member": "Ta", "r²SCAN": 0.664, "LDA": 0.662, "PBE0": 0.665, "ωB97M-V": 0.665, "Hartree–Fock": 0.668, "MP2": 0.662, "CCSD(T)": 0.664}, {"member": "W", "r²SCAN": 0.668, "LDA": 0.663, "PBE0": 0.667, "ωB97M-V": 0.666, "Hartree–Fock": 0.672, "MP2": 0.664, "CCSD(T)": 0.665}, {"member": "Re", "r²SCAN": 0.667, "LDA": 0.664, "PBE0": 0.667, "ωB97M-V": 0.667, "Hartree–Fock": 0.673, "MP2": 0.665, "CCSD(T)": 0.666}, {"member": "Os", "r²SCAN": 0.663, "LDA": 0.66, "PBE0": 0.663, "ωB97M-V": 0.663, "Hartree–Fock": 0.667, "MP2": 0.661, "CCSD(T)": 0.662}, {"member": "Ir", "r²SCAN": 0.661, "LDA": 0.658, "PBE0": 0.661, "ωB97M-V": 0.662, "Hartree–Fock": 0.665, "MP2": 0.659, "CCSD(T)": 0.661}, {"member": "Pt", "r²SCAN": 0.66, "LDA": 0.658, "PBE0": 0.66, "ωB97M-V": 0.661, "Hartree–Fock": 0.664, "MP2": 0.658, "CCSD(T)": 0.659}, {"member": "Au", "r²SCAN": 0.672, "LDA": 0.67, "PBE0": 0.672, "ωB97M-V": 0.672, "Hartree–Fock": 0.673, "MP2": 0.67, "CCSD(T)": 0.671}, {"member": "Hg", "r²SCAN": 0.69, "LDA": 0.687, "PBE0": 0.69, "ωB97M-V": 0.69, "Hartree–Fock": 0.69, "MP2": 0.689, "CCSD(T)": 0.689}, {"member": "Tl", "r²SCAN": 0.7, "LDA": 0.697, "PBE0": 0.7, "ωB97M-V": 0.7, "Hartree–Fock": 0.701, "MP2": 0.7, "CCSD(T)": 0.7}, {"member": "Pb", "r²SCAN": 0.709, "LDA": 0.706, "PBE0": 0.709, "ωB97M-V": 0.71, "Hartree–Fock": 0.712, "MP2": 0.709, "CCSD(T)": 0.709}, {"member": "Bi", "r²SCAN": 0.721, "LDA": 0.716, "PBE0": 0.72, "ωB97M-V": 0.72, "Hartree–Fock": 0.725, "MP2": 0.72, "CCSD(T)": 0.721}], "agreement": {"margin": 0.005, "all methods but Hartree–Fock": {"on_each_member's_sign": {"agree": 67, "disagree": 0}, "on_each_pair's_order": {"agree": 2107, "disagree": 0, "too_close_to_tell": 104}}, "all methods": {"on_each_member's_sign": {"agree": 67, "disagree": 0}, "on_each_pair's_order": {"agree": 2096, "disagree": 0, "too_close_to_tell": 115}}, "LDA against r²SCAN": {"on_each_member's_sign": {"agree": 67, "disagree": 0}, "on_each_pair's_order": {"agree": 2114, "disagree": 0, "too_close_to_tell": 97}, "mean_difference": -0.00267, "mean_absolute_difference_as_percent_of_the_mean_size": 0.5, "mean_absolute_difference_in_changes_between_members_as_percent_of_their_mean_size": 0.9}, "PBE0 against r²SCAN": {"on_each_member's_sign": {"agree": 67, "disagree": 0}, "on_each_pair's_order": {"agree": 2118, "disagree": 0, "too_close_to_tell": 93}, "mean_difference": -0.000164, "mean_absolute_difference_as_percent_of_the_mean_size": 0.1, "mean_absolute_difference_in_changes_between_members_as_percent_of_their_mean_size": 0.4}, "ωB97M-V against r²SCAN": {"on_each_member's_sign": {"agree": 67, "disagree": 0}, "on_each_pair's_order": {"agree": 2114, "disagree": 0, "too_close_to_tell": 97}, "mean_difference": 1.49e-05, "mean_absolute_difference_as_percent_of_the_mean_size": 0.1, "mean_absolute_difference_in_changes_between_members_as_percent_of_their_mean_size": 0.6}, "MP2 against r²SCAN": {"on_each_member's_sign": {"agree": 67, "disagree": 0}, "on_each_pair's_order": {"agree": 2115, "disagree": 0, "too_close_to_tell": 96}, "mean_difference": -0.000239, "mean_absolute_difference_as_percent_of_the_mean_size": 0.2, "mean_absolute_difference_in_changes_between_members_as_percent_of_their_mean_size": 1.1}, "CCSD(T) against r²SCAN": {"on_each_member's_sign": {"agree": 67, "disagree": 0}, "on_each_pair's_order": {"agree": 2116, "disagree": 0, "too_close_to_tell": 95}, "mean_difference": 0.000104, "mean_absolute_difference_as_percent_of_the_mean_size": 0.1, "mean_absolute_difference_in_changes_between_members_as_percent_of_their_mean_size": 0.8}, "Hartree–Fock against r²SCAN": {"on_each_member's_sign": {"agree": 67, "disagree": 0}, "on_each_pair's_order": {"agree": 2109, "disagree": 0, "too_close_to_tell": 102}, "mean_difference": 0.00293, "mean_absolute_difference_as_percent_of_the_mean_size": 0.5, "mean_absolute_difference_in_changes_between_members_as_percent_of_their_mean_size": 1.7}}}, {"quantity": "the closest approach at 100 eV less the ZBL formula's, in % of that", "methods_and_checks": [{"for": ["H", "He", "Li", "Be", "B", "N", "O", "F", "Ne", "Na", "Mg", "Al", "Si", "S", "Cl", "Ar", "Ca", "Sc", "Ti", "V", "Cr", "Mn", "Fe", "Co", "Ni", "Cu", "Zn", "Ga", "Ge", "As", "Se", "Br", "Kr", "Rb", "Sr", "Y", "Zr", "Nb", "Mo", "Ru", "Rh", "Pd", "Ag", "Cd", "In", "Sn", "Sb", "Te", "I", "Xe", "Cs", "Ba", "La", "Lu", "Hf", "Ta", "W", "Re", "Os", "Ir", "Pt", "Au", "Hg", "Tl", "Pb", "Bi"], "about": "All-electron calculations in PySCF, spin-unrestricted, with scalar relativity (spin-free X2C), Gaussian nuclei, density fitting and no spin–orbit coupling. The basis is Dyall's uncontracted all-electron triple-zeta one, to which we added even-tempered diffuse functions, and d and f functions in its gaps. It has no counterpoise correction. Of the functionals, r²SCAN is the main one, and only ωB97M-V has a term for dispersion. At each distance r²SCAN searched the spins and the numbers of filled σ, π, δ and φ orbitals, in the like double-zeta basis, with real orbitals and the symmetry C2v. It moved one electron at a time, tried the neighbouring distances' configurations and orbitals, and tried opposite spins on the two atoms. The other methods ranked up to twelve of its configurations within 2 eV of its lowest, in that basis. Its own lowest few and each of theirs were then run in the triple-zeta basis, where each method gives its lowest. They all start from r²SCAN's orbitals, so they can miss a state that it puts higher or lacks, as where Hartree–Fock would part the two spins further, or slide into another of the same symmetry. No solution's stability was tested, so one may be a saddle point, and too high. For each free atom, up to eight within 2 eV were run in every method. A d-block atom was also run from every high-spin filling of its s and d orbitals, and of their hybrids. Under about 100 eV, Hartree–Fock then made a like search of its own for the pair, and gives the lower of its two results. MP2 and CCSD(T) weren't run on that search's states. The turning point of a head-on collision with that energy in the centre-of-mass frame, by interpolating each method's energies. MP2 and CCSD(T) freeze the inner shells of heavy pairs. Hartree–Fock has no correlation, so it's also tallied apart. Pairs of noble gases missed our check against 26 curves of 14 pairs, which were fitted to the scattering of fast beams between 1954 and 1974, and mostly come from one review (Leonas, Sov. Phys. Usp. 15, 266 (1973)). At the middles of those curves, from 0.4 to 78 eV, r²SCAN's closest approach is off by a mean 5.4% (the mark was 5%, the signed mean is +3.7% and the worst 13%), CCSD(T)'s by 5.4% and the ZBL formula's by 9.7%. In its changes between pairs, of a mean 0.61 Å, r²SCAN is off by 21% (the mark was a third), with the right sign in 219 of the 222 over 0.1 Å. Other pairs are unchecked."}, {"for": ["Tc"], "about": "All-electron calculations in PySCF, spin-unrestricted, with scalar relativity (spin-free X2C), Gaussian nuclei, density fitting and no spin–orbit coupling. The basis is Dyall's uncontracted all-electron triple-zeta one, to which we added even-tempered diffuse functions, and d and f functions in its gaps. It has no counterpoise correction. Of the functionals, r²SCAN is the main one, and only ωB97M-V has a term for dispersion. At each distance r²SCAN searched the spins and the numbers of filled σ, π, δ and φ orbitals, in the like double-zeta basis, with real orbitals and the symmetry C2v. It moved one electron at a time, tried the neighbouring distances' configurations and orbitals, and tried opposite spins on the two atoms. The other methods ranked up to twelve of its configurations within 2 eV of its lowest, in that basis. Its own lowest few and each of theirs were then run in the triple-zeta basis, where each method gives its lowest. They all start from r²SCAN's orbitals, so they can miss a state that it puts higher or lacks, as where Hartree–Fock would part the two spins further, or slide into another of the same symmetry. No solution's stability was tested, so one may be a saddle point, and too high. For each free atom, up to eight within 2 eV were run in every method. A d-block atom was also run from every high-spin filling of its s and d orbitals, and of their hybrids. Under about 100 eV, Hartree–Fock then made a like search of its own for the pair, and gives the lower of its two results. MP2 and CCSD(T) weren't run on that search's states. Since r²SCAN doesn't keep Tc's d⁵s², every method, with MP2 and CCSD(T), was also run under about 15 eV from the free atoms' Hartree–Fock orbitals, with Tc in that state and any spins opposed, and gives its lowest result. The turning point of a head-on collision with that energy in the centre-of-mass frame, by interpolating each method's energies. MP2 and CCSD(T) freeze the inner shells of heavy pairs. Hartree–Fock has no correlation, so it's also tallied apart. Pairs of noble gases missed our check against 26 curves of 14 pairs, which were fitted to the scattering of fast beams between 1954 and 1974, and mostly come from one review (Leonas, Sov. Phys. Usp. 15, 266 (1973)). At the middles of those curves, from 0.4 to 78 eV, r²SCAN's closest approach is off by a mean 5.4% (the mark was 5%, the signed mean is +3.7% and the worst 13%), CCSD(T)'s by 5.4% and the ZBL formula's by 9.7%. In its changes between pairs, of a mean 0.61 Å, r²SCAN is off by 21% (the mark was a third), with the right sign in 219 of the 222 over 0.1 Å. Other pairs are unchecked."}], "members": [{"member": "H", "r²SCAN": 0.2, "LDA": 0.6, "PBE0": 0.2, "ωB97M-V": 0.1, "Hartree–Fock": 0.2, "MP2": 0.2, "CCSD(T)": 0.2}, {"member": "He", "r²SCAN": 4.4, "LDA": 4.4, "PBE0": 4.2, "ωB97M-V": 4.3, "Hartree–Fock": 3.9, "MP2": 4.4, "CCSD(T)": 4.4}, {"member": "Li", "r²SCAN": 11.5, "LDA": 10.9, "PBE0": 11.6, "ωB97M-V": 11.5, "Hartree–Fock": 12.5, "MP2": 12.1, "CCSD(T)": 12.0}, {"member": "Be", "r²SCAN": 12.0, "LDA": 11.4, "PBE0": 12.0, "ωB97M-V": 11.9, "Hartree–Fock": 12.7, "MP2": 12.2, "CCSD(T)": 12.2}, {"member": "B", "r²SCAN": 7.3, "LDA": 7.1, "PBE0": 7.4, "ωB97M-V": 7.4, "Hartree–Fock": 7.6, "MP2": 7.5, "CCSD(T)": 7.6}, {"member": "N", "r²SCAN": -3.0, "LDA": -3.3, "PBE0": -3.0, "ωB97M-V": -3.0, "Hartree–Fock": -2.4, "MP2": -2.9, "CCSD(T)": -2.9}, {"member": "O", "r²SCAN": -8.7, "LDA": -9.1, "PBE0": -8.7, "ωB97M-V": -8.7, "Hartree–Fock": -8.2, "MP2": -8.7, "CCSD(T)": -8.6}, {"member": "F", "r²SCAN": -9.7, "LDA": -10.1, "PBE0": -9.8, "ωB97M-V": -9.7, "Hartree–Fock": -9.7, "MP2": -9.8, "CCSD(T)": -9.7}, {"member": "Ne", "r²SCAN": -5.4, "LDA": -5.8, "PBE0": -5.6, "ωB97M-V": -5.5, "Hartree–Fock": -5.6, "MP2": -5.4, "CCSD(T)": -5.5}, {"member": "Na", "r²SCAN": 0.4, "LDA": -0.3, "PBE0": 0.2, "ωB97M-V": 0.3, "Hartree–Fock": 0.6, "MP2": 0.5, "CCSD(T)": 0.4}, {"member": "Mg", "r²SCAN": 6.7, "LDA": 6.0, "PBE0": 6.7, "ωB97M-V": 6.8, "Hartree–Fock": 7.5, "MP2": 7.0, "CCSD(T)": 6.9}, {"member": "Al", "r²SCAN": 8.0, "LDA": 7.4, "PBE0": 8.0, "ωB97M-V": 8.0, "Hartree–Fock": 8.7, "MP2": 8.2, "CCSD(T)": 8.2}, {"member": "Si", "r²SCAN": 7.0, "LDA": 6.5, "PBE0": 7.0, "ωB97M-V": 7.0, "Hartree–Fock": 7.4, "MP2": 7.1, "CCSD(T)": 7.1}, {"member": "S", "r²SCAN": 3.1, "LDA": 2.6, "PBE0": 3.0, "ωB97M-V": 3.0, "Hartree–Fock": 3.6, "MP2": 3.0, "CCSD(T)": 3.1}, {"member": "Cl", "r²SCAN": 2.7, "LDA": 2.3, "PBE0": 2.7, "ωB97M-V": 2.7, "Hartree–Fock": 3.1, "MP2": 2.7, "CCSD(T)": 2.7}, {"member": "Ar", "r²SCAN": 4.3, "LDA": 3.8, "PBE0": 4.2, "ωB97M-V": 4.2, "Hartree–Fock": 4.6, "MP2": 4.2, "CCSD(T)": 4.2}, {"member": "Ca", "r²SCAN": 2.9, "LDA": 2.5, "PBE0": 2.9, "ωB97M-V": 2.9, "Hartree–Fock": 3.4, "MP2": 3.1, "CCSD(T)": 3.0}, {"member": "Sc", "r²SCAN": 0.5, "LDA": 0.0, "PBE0": 0.5, "ωB97M-V": 0.7, "Hartree–Fock": 1.2, "MP2": 0.7, "CCSD(T)": 0.8}, {"member": "Ti", "r²SCAN": -1.3, "LDA": -2.0, "PBE0": -1.6, "ωB97M-V": -1.5, "Hartree–Fock": -0.9, "MP2": -1.5, "CCSD(T)": -1.4}, {"member": "V", "r²SCAN": -2.8, "LDA": -3.6, "PBE0": -3.1, "ωB97M-V": -3.1, "Hartree–Fock": -2.5, "MP2": -3.2, "CCSD(T)": -3.1}, {"member": "Cr", "r²SCAN": -4.1, "LDA": -5.0, "PBE0": -4.5, "ωB97M-V": -4.6, "Hartree–Fock": -3.6, "MP2": -4.5, "CCSD(T)": -4.6}, {"member": "Mn", "r²SCAN": -6.0, "LDA": -6.7, "PBE0": -6.1, "ωB97M-V": -6.0, "Hartree–Fock": -4.8, "MP2": -6.0, "CCSD(T)": -5.9}, {"member": "Fe", "r²SCAN": -8.2, "LDA": -8.9, "PBE0": -8.4, "ωB97M-V": -8.2, "Hartree–Fock": -7.3, "MP2": -8.4, "CCSD(T)": -8.2}, {"member": "Co", "r²SCAN": -9.7, "LDA": -10.3, "PBE0": -9.8, "ωB97M-V": -9.6, "Hartree–Fock": -8.8, "MP2": -9.8, "CCSD(T)": -9.7}, {"member": "Ni", "r²SCAN": -11.0, "LDA": -11.5, "PBE0": -11.0, "ωB97M-V": -10.9, "Hartree–Fock": -10.1, "MP2": -11.1, "CCSD(T)": -11.0}, {"member": "Cu", "r²SCAN": -10.3, "LDA": -10.5, "PBE0": -10.3, "ωB97M-V": -10.3, "Hartree–Fock": -10.4, "MP2": -10.0, "CCSD(T)": -10.3}, {"member": "Zn", "r²SCAN": -7.9, "LDA": -8.1, "PBE0": -7.8, "ωB97M-V": -7.8, "Hartree–Fock": -7.9, "MP2": -7.7, "CCSD(T)": -7.8}, {"member": "Ga", "r²SCAN": -6.4, "LDA": -6.7, "PBE0": -6.3, "ωB97M-V": -6.2, "Hartree–Fock": -6.1, "MP2": -6.3, "CCSD(T)": -6.2}, {"member": "Ge", "r²SCAN": -5.4, "LDA": -5.8, "PBE0": -5.3, "ωB97M-V": -5.2, "Hartree–Fock": -4.8, "MP2": -5.3, "CCSD(T)": -5.2}, {"member": "As", "r²SCAN": -4.4, "LDA": -4.9, "PBE0": -4.4, "ωB97M-V": -4.3, "Hartree–Fock": -3.7, "MP2": -4.3, "CCSD(T)": -4.3}, {"member": "Se", "r²SCAN": -4.6, "LDA": -5.1, "PBE0": -4.6, "ωB97M-V": -4.6, "Hartree–Fock": -4.0, "MP2": -4.7, "CCSD(T)": -4.6}, {"member": "Br", "r²SCAN": -2.8, "LDA": -3.3, "PBE0": -2.8, "ωB97M-V": -2.8, "Hartree–Fock": -2.4, "MP2": -2.9, "CCSD(T)": -2.8}, {"member": "Kr", "r²SCAN": 0.4, "LDA": -0.1, "PBE0": 0.3, "ωB97M-V": 0.3, "Hartree–Fock": 0.7, "MP2": 0.3, "CCSD(T)": 0.3}, {"member": "Rb", "r²SCAN": 1.3, "LDA": 0.9, "PBE0": 1.2, "ωB97M-V": 1.3, "Hartree–Fock": 1.7, "MP2": 1.3, "CCSD(T)": 1.3}, {"member": "Sr", "r²SCAN": 1.5, "LDA": 1.1, "PBE0": 1.4, "ωB97M-V": 1.5, "Hartree–Fock": 1.9, "MP2": 1.5, "CCSD(T)": 1.5}, {"member": "Y", "r²SCAN": 0.5, "LDA": 0.2, "PBE0": 0.5, "ωB97M-V": 0.6, "Hartree–Fock": 1.0, "MP2": 0.7, "CCSD(T)": 0.7}, {"member": "Zr", "r²SCAN": -0.4, "LDA": -0.9, "PBE0": -0.6, "ωB97M-V": -0.6, "Hartree–Fock": -0.1, "MP2": -0.5, "CCSD(T)": -0.6}, {"member": "Nb", "r²SCAN": -1.2, "LDA": -1.8, "PBE0": -1.4, "ωB97M-V": -1.5, "Hartree–Fock": -0.9, "MP2": -1.5, "CCSD(T)": -1.5}, {"member": "Mo", "r²SCAN": -2.1, "LDA": -2.7, "PBE0": -2.3, "ωB97M-V": -2.4, "Hartree–Fock": -1.4, "MP2": -2.3, "CCSD(T)": -2.3}, {"member": "Tc", "r²SCAN": -3.8, "LDA": -4.3, "PBE0": -3.9, "ωB97M-V": -3.9, "Hartree–Fock": -3.1, "MP2": -3.8, "CCSD(T)": -3.7}, {"member": "Ru", "r²SCAN": -5.0, "LDA": -5.5, "PBE0": -5.1, "ωB97M-V": -5.1, "Hartree–Fock": -4.5, "MP2": -5.2, "CCSD(T)": -5.1}, {"member": "Rh", "r²SCAN": -6.1, "LDA": -6.5, "PBE0": -6.1, "ωB97M-V": -6.2, "Hartree–Fock": -5.6, "MP2": -6.3, "CCSD(T)": -6.1}, {"member": "Pd", "r²SCAN": -6.7, "LDA": -7.0, "PBE0": -6.7, "ωB97M-V": -6.6, "Hartree–Fock": -6.5, "MP2": -6.8, "CCSD(T)": -6.8}, {"member": "Ag", "r²SCAN": -5.5, "LDA": -5.8, "PBE0": -5.5, "ωB97M-V": -5.5, "Hartree–Fock": -5.3, "MP2": -5.6, "CCSD(T)": -5.6}, {"member": "Cd", "r²SCAN": -3.4, "LDA": -3.8, "PBE0": -3.5, "ωB97M-V": -3.4, "Hartree–Fock": -3.3, "MP2": -3.5, "CCSD(T)": -3.5}, {"member": "In", "r²SCAN": -2.2, "LDA": -2.6, "PBE0": -2.2, "ωB97M-V": -2.1, "Hartree–Fock": -1.9, "MP2": -2.2, "CCSD(T)": -2.2}, {"member": "Sn", "r²SCAN": -1.2, "LDA": -1.7, "PBE0": -1.2, "ωB97M-V": -1.1, "Hartree–Fock": -0.6, "MP2": -1.2, "CCSD(T)": -1.1}, {"member": "Sb", "r²SCAN": 0.0, "LDA": -0.6, "PBE0": 0.0, "ωB97M-V": 0.0, "Hartree–Fock": 0.7, "MP2": 0.0, "CCSD(T)": 0.1}, {"member": "Te", "r²SCAN": 0.2, "LDA": -0.5, "PBE0": 0.1, "ωB97M-V": 0.2, "Hartree–Fock": 0.8, "MP2": 0.0, "CCSD(T)": 0.1}, {"member": "I", "r²SCAN": 1.9, "LDA": 1.3, "PBE0": 1.8, "ωB97M-V": 1.9, "Hartree–Fock": 2.4, "MP2": 1.8, "CCSD(T)": 1.9}, {"member": "Xe", "r²SCAN": 4.1, "LDA": 3.5, "PBE0": 4.0, "ωB97M-V": 4.1, "Hartree–Fock": 4.7, "MP2": 4.1, "CCSD(T)": 4.1}, {"member": "Cs", "r²SCAN": 4.1, "LDA": 3.6, "PBE0": 4.0, "ωB97M-V": 4.1, "Hartree–Fock": 4.9, "MP2": 4.2, "CCSD(T)": 4.2}, {"member": "Ba", "r²SCAN": 3.2, "LDA": 2.9, "PBE0": 3.3, "ωB97M-V": 3.4, "Hartree–Fock": 4.2, "MP2": 3.7, "CCSD(T)": 3.6}, {"member": "La", "r²SCAN": 1.3, "LDA": 0.8, "PBE0": 1.4, "ωB97M-V": 1.4, "Hartree–Fock": 2.6, "MP2": 1.9, "CCSD(T)": 1.9}, {"member": "Lu", "r²SCAN": -9.4, "LDA": -9.7, "PBE0": -9.4, "ωB97M-V": -9.3, "Hartree–Fock": -9.0, "MP2": -9.7, "CCSD(T)": -9.5}, {"member": "Hf", "r²SCAN": -9.4, "LDA": -9.7, "PBE0": -9.3, "ωB97M-V": -9.3, "Hartree–Fock": -8.9, "MP2": -9.7, "CCSD(T)": -9.5}, {"member": "Ta", "r²SCAN": -9.3, "LDA": -9.6, "PBE0": -9.2, "ωB97M-V": -9.2, "Hartree–Fock": -8.8, "MP2": -9.6, "CCSD(T)": -9.4}, {"member": "W", "r²SCAN": -9.0, "LDA": -9.7, "PBE0": -9.1, "ωB97M-V": -9.3, "Hartree–Fock": -8.5, "MP2": -9.5, "CCSD(T)": -9.4}, {"member": "Re", "r²SCAN": -9.4, "LDA": -9.8, "PBE0": -9.4, "ωB97M-V": -9.3, "Hartree–Fock": -8.6, "MP2": -9.6, "CCSD(T)": -9.5}, {"member": "Os", "r²SCAN": -10.2, "LDA": -10.6, "PBE0": -10.2, "ωB97M-V": -10.1, "Hartree–Fock": -9.6, "MP2": -10.4, "CCSD(T)": -10.3}, {"member": "Ir", "r²SCAN": -10.6, "LDA": -11.0, "PBE0": -10.6, "ωB97M-V": -10.6, "Hartree–Fock": -10.1, "MP2": -10.9, "CCSD(T)": -10.7}, {"member": "Pt", "r²SCAN": -11.0, "LDA": -11.3, "PBE0": -10.9, "ωB97M-V": -10.9, "Hartree–Fock": -10.5, "MP2": -11.3, "CCSD(T)": -11.1}, {"member": "Au", "r²SCAN": -9.6, "LDA": -9.9, "PBE0": -9.6, "ωB97M-V": -9.5, "Hartree–Fock": -9.4, "MP2": -9.8, "CCSD(T)": -9.7}, {"member": "Hg", "r²SCAN": -7.4, "LDA": -7.7, "PBE0": -7.4, "ωB97M-V": -7.4, "Hartree–Fock": -7.3, "MP2": -7.5, "CCSD(T)": -7.5}, {"member": "Tl", "r²SCAN": -6.2, "LDA": -6.6, "PBE0": -6.3, "ωB97M-V": -6.2, "Hartree–Fock": -6.1, "MP2": -6.2, "CCSD(T)": -6.2}, {"member": "Pb", "r²SCAN": -5.2, "LDA": -5.7, "PBE0": -5.3, "ωB97M-V": -5.2, "Hartree–Fock": -4.8, "MP2": -5.3, "CCSD(T)": -5.2}, {"member": "Bi", "r²SCAN": -3.9, "LDA": -4.5, "PBE0": -4.0, "ωB97M-V": -4.0, "Hartree–Fock": -3.4, "MP2": -4.0, "CCSD(T)": -3.9}], "agreement": {"margin": 0.5, "all methods but Hartree–Fock": {"on_each_member's_sign": {"agree": 59, "disagree": 0, "too_close_to_tell": 8}, "on_each_pair's_order": {"agree": 2061, "disagree": 1, "too_close_to_tell": 149}}, "all methods": {"on_each_member's_sign": {"agree": 59, "disagree": 1, "too_close_to_tell": 7}, "on_each_pair's_order": {"agree": 2036, "disagree": 7, "too_close_to_tell": 168}}, "LDA against r²SCAN": {"on_each_member's_sign": {"agree": 59, "disagree": 0, "too_close_to_tell": 8}, "on_each_pair's_order": {"agree": 2079, "disagree": 0, "too_close_to_tell": 132}, "mean_difference": -0.454, "mean_absolute_difference_as_percent_of_the_mean_size": 8.9, "mean_absolute_difference_in_changes_between_members_as_percent_of_their_mean_size": 3.1}, "PBE0 against r²SCAN": {"on_each_member's_sign": {"agree": 59, "disagree": 0, "too_close_to_tell": 8}, "on_each_pair's_order": {"agree": 2086, "disagree": 0, "too_close_to_tell": 125}, "mean_difference": -0.0493, "mean_absolute_difference_as_percent_of_the_mean_size": 1.5, "mean_absolute_difference_in_changes_between_members_as_percent_of_their_mean_size": 1.7}, "ωB97M-V against r²SCAN": {"on_each_member's_sign": {"agree": 59, "disagree": 0, "too_close_to_tell": 8}, "on_each_pair's_order": {"agree": 2084, "disagree": 0, "too_close_to_tell": 127}, "mean_difference": -0.0104, "mean_absolute_difference_as_percent_of_the_mean_size": 1.7, "mean_absolute_difference_in_changes_between_members_as_percent_of_their_mean_size": 2.1}, "MP2 against r²SCAN": {"on_each_member's_sign": {"agree": 59, "disagree": 0, "too_close_to_tell": 8}, "on_each_pair's_order": {"agree": 2075, "disagree": 0, "too_close_to_tell": 136}, "mean_difference": -0.0313, "mean_absolute_difference_as_percent_of_the_mean_size": 3.1, "mean_absolute_difference_in_changes_between_members_as_percent_of_their_mean_size": 3.6}, "CCSD(T) against r²SCAN": {"on_each_member's_sign": {"agree": 59, "disagree": 0, "too_close_to_tell": 8}, "on_each_pair's_order": {"agree": 2084, "disagree": 0, "too_close_to_tell": 127}, "mean_difference": 0.0104, "mean_absolute_difference_as_percent_of_the_mean_size": 2.3, "mean_absolute_difference_in_changes_between_members_as_percent_of_their_mean_size": 2.9}, "Hartree–Fock against r²SCAN": {"on_each_member's_sign": {"agree": 59, "disagree": 0, "too_close_to_tell": 8}, "on_each_pair's_order": {"agree": 2061, "disagree": 1, "too_close_to_tell": 149}, "mean_difference": 0.472, "mean_absolute_difference_as_percent_of_the_mean_size": 9.5, "mean_absolute_difference_in_changes_between_members_as_percent_of_their_mean_size": 5.2}}}, {"quantity": "the closest approach at 1000 eV, in Å", "methods_and_checks": [{"for": ["Li", "Be", "B", "N", "O", "F", "Ne", "Na", "Mg", "Al", "Si", "S", "Cl", "Ar", "Ca", "Sc", "Ti", "V", "Cr", "Mn", "Fe", "Co", "Ni", "Cu", "Zn", "Ga", "Ge", "As", "Se", "Br", "Kr", "Rb", "Sr", "Y", "Zr", "Nb", "Mo", "Ru", "Rh", "Pd", "Ag", "Cd", "In", "Sn", "Sb", "Te", "I", "Xe", "Cs", "Ba", "La", "Lu", "Hf", "Ta", "W", "Re", "Os", "Ir", "Pt", "Au", "Hg", "Tl", "Pb", "Bi"], "about": "All-electron calculations in PySCF, spin-unrestricted, with scalar relativity (spin-free X2C), Gaussian nuclei, density fitting and no spin–orbit coupling. The basis is Dyall's uncontracted all-electron triple-zeta one, to which we added even-tempered diffuse functions, and d and f functions in its gaps. It has no counterpoise correction. Of the functionals, r²SCAN is the main one, and only ωB97M-V has a term for dispersion. At each distance r²SCAN searched the spins and the numbers of filled σ, π, δ and φ orbitals, in the like double-zeta basis, with real orbitals and the symmetry C2v. It moved one electron at a time, tried the neighbouring distances' configurations and orbitals, and tried opposite spins on the two atoms. The other methods ranked up to twelve of its configurations within 2 eV of its lowest, in that basis. Its own lowest few and each of theirs were then run in the triple-zeta basis, where each method gives its lowest. They all start from r²SCAN's orbitals, so they can miss a state that it puts higher or lacks, as where Hartree–Fock would part the two spins further, or slide into another of the same symmetry. No solution's stability was tested, so one may be a saddle point, and too high. For each free atom, up to eight within 2 eV were run in every method. A d-block atom was also run from every high-spin filling of its s and d orbitals, and of their hybrids. Under about 100 eV, Hartree–Fock then made a like search of its own for the pair, and gives the lower of its two results. MP2 and CCSD(T) weren't run on that search's states. The turning point of a head-on collision with that energy in the centre-of-mass frame, by interpolating each method's energies. MP2 and CCSD(T) freeze the inner shells of heavy pairs. Hartree–Fock has no correlation, so it's also tallied apart. Pairs of noble gases missed our check against 26 curves of 14 pairs, which were fitted to the scattering of fast beams between 1954 and 1974, and mostly come from one review (Leonas, Sov. Phys. Usp. 15, 266 (1973)). At the middles of those curves, from 0.4 to 78 eV, r²SCAN's closest approach is off by a mean 5.4% (the mark was 5%, the signed mean is +3.7% and the worst 13%), CCSD(T)'s by 5.4% and the ZBL formula's by 9.7%. In its changes between pairs, of a mean 0.61 Å, r²SCAN is off by 21% (the mark was a third), with the right sign in 219 of the 222 over 0.1 Å. Other pairs are unchecked."}, {"for": ["Tc"], "about": "All-electron calculations in PySCF, spin-unrestricted, with scalar relativity (spin-free X2C), Gaussian nuclei, density fitting and no spin–orbit coupling. The basis is Dyall's uncontracted all-electron triple-zeta one, to which we added even-tempered diffuse functions, and d and f functions in its gaps. It has no counterpoise correction. Of the functionals, r²SCAN is the main one, and only ωB97M-V has a term for dispersion. At each distance r²SCAN searched the spins and the numbers of filled σ, π, δ and φ orbitals, in the like double-zeta basis, with real orbitals and the symmetry C2v. It moved one electron at a time, tried the neighbouring distances' configurations and orbitals, and tried opposite spins on the two atoms. The other methods ranked up to twelve of its configurations within 2 eV of its lowest, in that basis. Its own lowest few and each of theirs were then run in the triple-zeta basis, where each method gives its lowest. They all start from r²SCAN's orbitals, so they can miss a state that it puts higher or lacks, as where Hartree–Fock would part the two spins further, or slide into another of the same symmetry. No solution's stability was tested, so one may be a saddle point, and too high. For each free atom, up to eight within 2 eV were run in every method. A d-block atom was also run from every high-spin filling of its s and d orbitals, and of their hybrids. Under about 100 eV, Hartree–Fock then made a like search of its own for the pair, and gives the lower of its two results. MP2 and CCSD(T) weren't run on that search's states. Since r²SCAN doesn't keep Tc's d⁵s², every method, with MP2 and CCSD(T), was also run under about 15 eV from the free atoms' Hartree–Fock orbitals, with Tc in that state and any spins opposed, and gives its lowest result. The turning point of a head-on collision with that energy in the centre-of-mass frame, by interpolating each method's energies. MP2 and CCSD(T) freeze the inner shells of heavy pairs. Hartree–Fock has no correlation, so it's also tallied apart. Pairs of noble gases missed our check against 26 curves of 14 pairs, which were fitted to the scattering of fast beams between 1954 and 1974, and mostly come from one review (Leonas, Sov. Phys. Usp. 15, 266 (1973)). At the middles of those curves, from 0.4 to 78 eV, r²SCAN's closest approach is off by a mean 5.4% (the mark was 5%, the signed mean is +3.7% and the worst 13%), CCSD(T)'s by 5.4% and the ZBL formula's by 9.7%. In its changes between pairs, of a mean 0.61 Å, r²SCAN is off by 21% (the mark was a third), with the right sign in 219 of the 222 over 0.1 Å. Other pairs are unchecked."}], "members": [{"member": "Li", "r²SCAN": 0.064, "LDA": 0.064, "PBE0": 0.064, "ωB97M-V": 0.064, "Hartree–Fock": 0.064, "MP2": 0.064, "CCSD(T)": 0.064}, {"member": "Be", "r²SCAN": 0.079, "LDA": 0.079, "PBE0": 0.079, "ωB97M-V": 0.079, "Hartree–Fock": 0.079, "MP2": 0.079, "CCSD(T)": 0.079}, {"member": "B", "r²SCAN": 0.092, "LDA": 0.092, "PBE0": 0.092, "ωB97M-V": 0.092, "Hartree–Fock": 0.092, "MP2": 0.092, "CCSD(T)": 0.092}, {"member": "N", "r²SCAN": 0.114, "LDA": 0.114, "PBE0": 0.114, "ωB97M-V": 0.114, "Hartree–Fock": 0.114, "MP2": 0.114, "CCSD(T)": 0.114}, {"member": "O", "r²SCAN": 0.123, "LDA": 0.122, "PBE0": 0.123, "ωB97M-V": 0.123, "Hartree–Fock": 0.123, "MP2": 0.123, "CCSD(T)": 0.123}, {"member": "F", "r²SCAN": 0.131, "LDA": 0.131, "PBE0": 0.131, "ωB97M-V": 0.131, "Hartree–Fock": 0.131, "MP2": 0.131, "CCSD(T)": 0.131}, {"member": "Ne", "r²SCAN": 0.139, "LDA": 0.139, "PBE0": 0.139, "ωB97M-V": 0.139, "Hartree–Fock": 0.139, "MP2": 0.139, "CCSD(T)": 0.139}, {"member": "Na", "r²SCAN": 0.146, "LDA": 0.146, "PBE0": 0.146, "ωB97M-V": 0.146, "Hartree–Fock": 0.146, "MP2": 0.146, "CCSD(T)": 0.146}, {"member": "Mg", "r²SCAN": 0.153, "LDA": 0.153, "PBE0": 0.153, "ωB97M-V": 0.153, "Hartree–Fock": 0.153, "MP2": 0.153, "CCSD(T)": 0.153}, {"member": "Al", "r²SCAN": 0.159, "LDA": 0.159, "PBE0": 0.159, "ωB97M-V": 0.159, "Hartree–Fock": 0.159, "MP2": 0.159, "CCSD(T)": 0.159}, {"member": "Si", "r²SCAN": 0.165, "LDA": 0.165, "PBE0": 0.165, "ωB97M-V": 0.165, "Hartree–Fock": 0.165, "MP2": 0.165, "CCSD(T)": 0.165}, {"member": "S", "r²SCAN": 0.176, "LDA": 0.176, "PBE0": 0.176, "ωB97M-V": 0.176, "Hartree–Fock": 0.176, "MP2": 0.176, "CCSD(T)": 0.176}, {"member": "Cl", "r²SCAN": 0.183, "LDA": 0.183, "PBE0": 0.183, "ωB97M-V": 0.183, "Hartree–Fock": 0.183, "MP2": 0.183, "CCSD(T)": 0.183}, {"member": "Ar", "r²SCAN": 0.191, "LDA": 0.19, "PBE0": 0.191, "ωB97M-V": 0.191, "Hartree–Fock": 0.191, "MP2": 0.191, "CCSD(T)": 0.191}, {"member": "Ca", "r²SCAN": 0.202, "LDA": 0.202, "PBE0": 0.202, "ωB97M-V": 0.202, "Hartree–Fock": 0.203, "MP2": 0.202, "CCSD(T)": 0.202}, {"member": "Sc", "r²SCAN": 0.206, "LDA": 0.206, "PBE0": 0.206, "ωB97M-V": 0.206, "Hartree–Fock": 0.207, "MP2": 0.206, "CCSD(T)": 0.206}, {"member": "Ti", "r²SCAN": 0.21, "LDA": 0.21, "PBE0": 0.21, "ωB97M-V": 0.21, "Hartree–Fock": 0.21, "MP2": 0.21, "CCSD(T)": 0.21}, {"member": "V", "r²SCAN": 0.213, "LDA": 0.213, "PBE0": 0.213, "ωB97M-V": 0.213, "Hartree–Fock": 0.214, "MP2": 0.213, "CCSD(T)": 0.213}, {"member": "Cr", "r²SCAN": 0.216, "LDA": 0.215, "PBE0": 0.216, "ωB97M-V": 0.216, "Hartree–Fock": 0.216, "MP2": 0.216, "CCSD(T)": 0.216}, {"member": "Mn", "r²SCAN": 0.218, "LDA": 0.217, "PBE0": 0.218, "ωB97M-V": 0.218, "Hartree–Fock": 0.218, "MP2": 0.218, "CCSD(T)": 0.218}, {"member": "Fe", "r²SCAN": 0.219, "LDA": 0.219, "PBE0": 0.219, "ωB97M-V": 0.219, "Hartree–Fock": 0.219, "MP2": 0.219, "CCSD(T)": 0.219}, {"member": "Co", "r²SCAN": 0.22, "LDA": 0.22, "PBE0": 0.22, "ωB97M-V": 0.22, "Hartree–Fock": 0.221, "MP2": 0.22, "CCSD(T)": 0.22}, {"member": "Ni", "r²SCAN": 0.221, "LDA": 0.221, "PBE0": 0.221, "ωB97M-V": 0.221, "Hartree–Fock": 0.222, "MP2": 0.221, "CCSD(T)": 0.221}, {"member": "Cu", "r²SCAN": 0.223, "LDA": 0.223, "PBE0": 0.223, "ωB97M-V": 0.223, "Hartree–Fock": 0.223, "MP2": 0.223, "CCSD(T)": 0.223}, {"member": "Zn", "r²SCAN": 0.225, "LDA": 0.225, "PBE0": 0.225, "ωB97M-V": 0.225, "Hartree–Fock": 0.225, "MP2": 0.225, "CCSD(T)": 0.225}, {"member": "Ga", "r²SCAN": 0.227, "LDA": 0.227, "PBE0": 0.227, "ωB97M-V": 0.227, "Hartree–Fock": 0.227, "MP2": 0.227, "CCSD(T)": 0.227}, {"member": "Ge", "r²SCAN": 0.229, "LDA": 0.229, "PBE0": 0.229, "ωB97M-V": 0.229, "Hartree–Fock": 0.229, "MP2": 0.229, "CCSD(T)": 0.229}, {"member": "As", "r²SCAN": 0.232, "LDA": 0.232, "PBE0": 0.232, "ωB97M-V": 0.232, "Hartree–Fock": 0.232, "MP2": 0.232, "CCSD(T)": 0.232}, {"member": "Se", "r²SCAN": 0.234, "LDA": 0.234, "PBE0": 0.234, "ωB97M-V": 0.234, "Hartree–Fock": 0.234, "MP2": 0.234, "CCSD(T)": 0.234}, {"member": "Br", "r²SCAN": 0.237, "LDA": 0.237, "PBE0": 0.237, "ωB97M-V": 0.237, "Hartree–Fock": 0.237, "MP2": 0.237, "CCSD(T)": 0.237}, {"member": "Kr", "r²SCAN": 0.241, "LDA": 0.241, "PBE0": 0.241, "ωB97M-V": 0.241, "Hartree–Fock": 0.241, "MP2": 0.241, "CCSD(T)": 0.241}, {"member": "Rb", "r²SCAN": 0.245, "LDA": 0.245, "PBE0": 0.245, "ωB97M-V": 0.245, "Hartree–Fock": 0.245, "MP2": 0.245, "CCSD(T)": 0.245}, {"member": "Sr", "r²SCAN": 0.249, "LDA": 0.249, "PBE0": 0.249, "ωB97M-V": 0.249, "Hartree–Fock": 0.249, "MP2": 0.249, "CCSD(T)": 0.249}, {"member": "Y", "r²SCAN": 0.252, "LDA": 0.252, "PBE0": 0.252, "ωB97M-V": 0.253, "Hartree–Fock": 0.253, "MP2": 0.253, "CCSD(T)": 0.253}, {"member": "Zr", "r²SCAN": 0.256, "LDA": 0.256, "PBE0": 0.256, "ωB97M-V": 0.256, "Hartree–Fock": 0.256, "MP2": 0.256, "CCSD(T)": 0.256}, {"member": "Nb", "r²SCAN": 0.259, "LDA": 0.259, "PBE0": 0.259, "ωB97M-V": 0.259, "Hartree–Fock": 0.259, "MP2": 0.259, "CCSD(T)": 0.259}, {"member": "Mo", "r²SCAN": 0.263, "LDA": 0.262, "PBE0": 0.263, "ωB97M-V": 0.263, "Hartree–Fock": 0.263, "MP2": 0.263, "CCSD(T)": 0.263}, {"member": "Tc", "r²SCAN": 0.265, "LDA": 0.265, "PBE0": 0.265, "ωB97M-V": 0.265, "Hartree–Fock": 0.266, "MP2": 0.265, "CCSD(T)": 0.265}, {"member": "Ru", "r²SCAN": 0.268, "LDA": 0.267, "PBE0": 0.268, "ωB97M-V": 0.268, "Hartree–Fock": 0.268, "MP2": 0.268, "CCSD(T)": 0.268}, {"member": "Rh", "r²SCAN": 0.27, "LDA": 0.27, "PBE0": 0.27, "ωB97M-V": 0.27, "Hartree–Fock": 0.27, "MP2": 0.27, "CCSD(T)": 0.27}, {"member": "Pd", "r²SCAN": 0.272, "LDA": 0.272, "PBE0": 0.272, "ωB97M-V": 0.273, "Hartree–Fock": 0.273, "MP2": 0.272, "CCSD(T)": 0.272}, {"member": "Ag", "r²SCAN": 0.275, "LDA": 0.275, "PBE0": 0.275, "ωB97M-V": 0.275, "Hartree–Fock": 0.276, "MP2": 0.275, "CCSD(T)": 0.275}, {"member": "Cd", "r²SCAN": 0.278, "LDA": 0.278, "PBE0": 0.278, "ωB97M-V": 0.278, "Hartree–Fock": 0.279, "MP2": 0.278, "CCSD(T)": 0.278}, {"member": "In", "r²SCAN": 0.281, "LDA": 0.281, "PBE0": 0.281, "ωB97M-V": 0.281, "Hartree–Fock": 0.281, "MP2": 0.281, "CCSD(T)": 0.281}, {"member": "Sn", "r²SCAN": 0.283, "LDA": 0.283, "PBE0": 0.283, "ωB97M-V": 0.283, "Hartree–Fock": 0.283, "MP2": 0.283, "CCSD(T)": 0.283}, {"member": "Sb", "r²SCAN": 0.285, "LDA": 0.285, "PBE0": 0.285, "ωB97M-V": 0.285, "Hartree–Fock": 0.286, "MP2": 0.285, "CCSD(T)": 0.285}, {"member": "Te", "r²SCAN": 0.287, "LDA": 0.287, "PBE0": 0.287, "ωB97M-V": 0.287, "Hartree–Fock": 0.288, "MP2": 0.287, "CCSD(T)": 0.287}, {"member": "I", "r²SCAN": 0.29, "LDA": 0.29, "PBE0": 0.29, "ωB97M-V": 0.29, "Hartree–Fock": 0.29, "MP2": 0.29, "CCSD(T)": 0.29}, {"member": "Xe", "r²SCAN": 0.293, "LDA": 0.292, "PBE0": 0.293, "ωB97M-V": 0.293, "Hartree–Fock": 0.293, "MP2": 0.293, "CCSD(T)": 0.293}, {"member": "Cs", "r²SCAN": 0.294, "LDA": 0.294, "PBE0": 0.294, "ωB97M-V": 0.294, "Hartree–Fock": 0.295, "MP2": 0.294, "CCSD(T)": 0.294}, {"member": "Ba", "r²SCAN": 0.295, "LDA": 0.295, "PBE0": 0.295, "ωB97M-V": 0.295, "Hartree–Fock": 0.296, "MP2": 0.295, "CCSD(T)": 0.295}, {"member": "La", "r²SCAN": 0.295, "LDA": 0.295, "PBE0": 0.295, "ωB97M-V": 0.295, "Hartree–Fock": 0.296, "MP2": 0.295, "CCSD(T)": 0.295}, {"member": "Lu", "r²SCAN": 0.294, "LDA": 0.294, "PBE0": 0.294, "ωB97M-V": 0.294, "Hartree–Fock": 0.294, "MP2": 0.294, "CCSD(T)": 0.294}, {"member": "Hf", "r²SCAN": 0.295, "LDA": 0.295, "PBE0": 0.295, "ωB97M-V": 0.295, "Hartree–Fock": 0.295, "MP2": 0.295, "CCSD(T)": 0.295}, {"member": "Ta", "r²SCAN": 0.296, "LDA": 0.296, "PBE0": 0.296, "ωB97M-V": 0.296, "Hartree–Fock": 0.296, "MP2": 0.296, "CCSD(T)": 0.296}, {"member": "W", "r²SCAN": 0.298, "LDA": 0.298, "PBE0": 0.298, "ωB97M-V": 0.298, "Hartree–Fock": 0.298, "MP2": 0.297, "CCSD(T)": 0.297}, {"member": "Re", "r²SCAN": 0.299, "LDA": 0.299, "PBE0": 0.299, "ωB97M-V": 0.299, "Hartree–Fock": 0.299, "MP2": 0.299, "CCSD(T)": 0.299}, {"member": "Os", "r²SCAN": 0.3, "LDA": 0.3, "PBE0": 0.3, "ωB97M-V": 0.3, "Hartree–Fock": 0.3, "MP2": 0.3, "CCSD(T)": 0.3}, {"member": "Ir", "r²SCAN": 0.301, "LDA": 0.301, "PBE0": 0.301, "ωB97M-V": 0.301, "Hartree–Fock": 0.302, "MP2": 0.301, "CCSD(T)": 0.301}, {"member": "Pt", "r²SCAN": 0.303, "LDA": 0.303, "PBE0": 0.303, "ωB97M-V": 0.303, "Hartree–Fock": 0.303, "MP2": 0.303, "CCSD(T)": 0.303}, {"member": "Au", "r²SCAN": 0.305, "LDA": 0.305, "PBE0": 0.305, "ωB97M-V": 0.305, "Hartree–Fock": 0.305, "MP2": 0.305, "CCSD(T)": 0.305}, {"member": "Hg", "r²SCAN": 0.308, "LDA": 0.308, "PBE0": 0.308, "ωB97M-V": 0.308, "Hartree–Fock": 0.308, "MP2": 0.308, "CCSD(T)": 0.308}, {"member": "Tl", "r²SCAN": 0.311, "LDA": 0.311, "PBE0": 0.311, "ωB97M-V": 0.311, "Hartree–Fock": 0.311, "MP2": 0.311, "CCSD(T)": 0.311}, {"member": "Pb", "r²SCAN": 0.313, "LDA": 0.313, "PBE0": 0.313, "ωB97M-V": 0.313, "Hartree–Fock": 0.313, "MP2": 0.313, "CCSD(T)": 0.313}, {"member": "Bi", "r²SCAN": 0.316, "LDA": 0.315, "PBE0": 0.316, "ωB97M-V": 0.316, "Hartree–Fock": 0.316, "MP2": 0.316, "CCSD(T)": 0.316}], "agreement": {"margin": 0.005, "all methods but Hartree–Fock": {"on_each_member's_sign": {"agree": 65, "disagree": 0}, "on_each_pair's_order": {"agree": 1954, "disagree": 0, "too_close_to_tell": 126}}, "all methods": {"on_each_member's_sign": {"agree": 65, "disagree": 0}, "on_each_pair's_order": {"agree": 1950, "disagree": 0, "too_close_to_tell": 130}}, "LDA against r²SCAN": {"on_each_member's_sign": {"agree": 65, "disagree": 0}, "on_each_pair's_order": {"agree": 1955, "disagree": 0, "too_close_to_tell": 125}, "mean_difference": -0.000123, "mean_absolute_difference_as_percent_of_the_mean_size": 0.1, "mean_absolute_difference_in_changes_between_members_as_percent_of_their_mean_size": 0.3}, "PBE0 against r²SCAN": {"on_each_member's_sign": {"agree": 65, "disagree": 0}, "on_each_pair's_order": {"agree": 1957, "disagree": 0, "too_close_to_tell": 123}, "mean_difference": 0.0, "mean_absolute_difference_as_percent_of_the_mean_size": 0.0, "mean_absolute_difference_in_changes_between_members_as_percent_of_their_mean_size": 0.0}, "ωB97M-V against r²SCAN": {"on_each_member's_sign": {"agree": 65, "disagree": 0}, "on_each_pair's_order": {"agree": 1956, "disagree": 0, "too_close_to_tell": 124}, "mean_difference": 3.08e-05, "mean_absolute_difference_as_percent_of_the_mean_size": 0.0, "mean_absolute_difference_in_changes_between_members_as_percent_of_their_mean_size": 0.1}, "MP2 against r²SCAN": {"on_each_member's_sign": {"agree": 65, "disagree": 0}, "on_each_pair's_order": {"agree": 1957, "disagree": 0, "too_close_to_tell": 123}, "mean_difference": 0.0, "mean_absolute_difference_as_percent_of_the_mean_size": 0.0, "mean_absolute_difference_in_changes_between_members_as_percent_of_their_mean_size": 0.1}, "CCSD(T) against r²SCAN": {"on_each_member's_sign": {"agree": 65, "disagree": 0}, "on_each_pair's_order": {"agree": 1957, "disagree": 0, "too_close_to_tell": 123}, "mean_difference": 0.0, "mean_absolute_difference_as_percent_of_the_mean_size": 0.0, "mean_absolute_difference_in_changes_between_members_as_percent_of_their_mean_size": 0.1}, "Hartree–Fock against r²SCAN": {"on_each_member's_sign": {"agree": 65, "disagree": 0}, "on_each_pair's_order": {"agree": 1952, "disagree": 0, "too_close_to_tell": 128}, "mean_difference": 0.000246, "mean_absolute_difference_as_percent_of_the_mean_size": 0.1, "mean_absolute_difference_in_changes_between_members_as_percent_of_their_mean_size": 0.5}}}]}